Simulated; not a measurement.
{"formula": "ScCo2AlC", "space_group": "Cmcm", "property": "optical response and colour of a metal", "method": {"name": "r²SCAN", "program": "dft", "known_error": "In our tests on 21 metals, its reflectance near 633 nm missed the measured one by 4 percentage points in the median, but by 19 to 28 in copper, TiN and AuAl₂, and in an earlier test by 38 in VN."}, "notes": ["The spectrum is that of independent particles, without local fields or spin–orbit coupling. The free electrons' damping isn't calculated, but taken as 0.1 eV. The transitions between bands are smeared by 0.1 eV, and their lifetimes, which would smooth peaks and dips, are left out.", "A reflectance is a flat surface's at normal incidence, and the colour is that of its mirror reflection in daylight. They and ε are means over polarisations. The film is free-standing and has that mean ε, and the sunlight is AM1.5G. The sphere is far smaller than the wavelength, and a value for a range is a mean over photon energy.", "The lowest plasmon is taken as the first energy at which ε₁ rises through zero with an ε₂ under 2, or under 5 if that zero is sharp. The strongest peak of energy loss can lie far higher. Over 8 eV ε₁ often grazes zero, so the plasmon can be many eV wide, and another zero could have counted. Its energy hasn't been tested against measurement.", "The remaining notes are on the crystal's structure and ground state.", "r²SCAN puts the magnetic metals Cr, Fe and Co too low in energy beside many of their compounds, so one that has been made can seem unstable, most of all where that element is among its competing phases."], "structure": {"cell": {"a": 3.581, "b": 10.425, "c": 6.715}, "sites": [["Sc", "4c", 0, 0.4555, 0.25], ["Co", "8f", 0, 0.1602, 0.0568], ["Al", "4c", 0, 0.7332, 0.25], ["C", "4a", 0, 0, 0]], "relaxed_in": "r²SCAN", "starting_structure": "a calculated one from the Alexandria database"}, "values": {"unscreened_plasma_energy_of_free_electrons_eV": 3.25, "least_unscreened_plasma_energy_over_polarisations_eV": 2.79, "polarisation_of_plasmon_and_onset": "along b", "lowest_plasmon_eV": 17.75, "interband_onset_eV": null, "reflectance_percent": {"450 nm": 46, "550 nm": 51, "633 nm": 50, "650 nm": 51}, "permittivity_at_633_nm": {"ε1": 1.6, "ε2": 17}, "interband_ε2": {"0.5 eV": 51, "0.75 eV": 24, "1 eV": 29, "1.25 eV": 24, "1.5 eV": 22, "2 eV": 17, "3 eV": 11, "5 eV": 8.8}, "colour_CIELAB": {"L*": 76, "a*": -2, "b*": 3, "C*": 4}, "sunlight_absorbed_by_an_opaque_piece_percent": 47, "daylight_through_a_10_nm_film_percent": 25, "width_of_hyperbolic_range_eV": 0.0, "absorption_of_a_small_sphere_in_water_um2_per_um3": {"400 to 700 nm": 16, "700 to 1350 nm": 5.4}, "mean_interband_ε2_from_800_to_2500_nm": 27}, "ground_state": {"method": "r²SCAN", "program": "dft", "energy_above_hull_meV_per_atom": 170, "magnetic_order": "none"}, "notes_on_the_results": {"notes": ["The free electrons' plasma energy is 3.25 eV (2.8 along a, 3.5 along b and 3.4 along c). The plasmon is given for light polarised along b, where the crystal conducts best. That polarisation's ε₁ first rises through zero at 0.79 eV, but with an ε₂ of 39 that is too damped to count as a plasmon. The lowest zero that is sharp, or has little loss, is the plasmon at 17.75 eV.", "For light polarised along b, the ε₂ of the transitions between bands is already over 1 at 0.3 eV, the lowest energy that is looked at, so no onset is given. A clear window, in which it stays under 1 just above the plasmon, is looked for only where the plasmon lies under 5 eV.", "At 633 nm, by axis, ε is 3.9 + 15i along a, −1.5 + 21i along b and 2.5 + 16i along c. Depending on the polarisation, it reflects 45% along a, 56% along b and 48% along c, a contrast of 11 points.", "The absorption of a small sphere of it in water has no strong, clear peak between 0.5 and 5 eV, but rises to 56 μm² per μm³ by 5 eV. The sphere's plasmon needs ε₁ near −3.5 and a small ε₂.", "From 2.15 eV to 3.69 eV, ε₁ is negative for one polarisation and positive for another, and that is the widest of several such stretches. But to count as hyperbolic it has to be larger in size than ε₂ in both, and no such range is 0.05 eV wide. Within that stretch it comes nearest at 2.92 eV, where ε is 3.6 + 11i along a, −5.2 + 12i along b and 4.2 + 11i along c."]}, "run_times": {"this_property": ["r²SCAN single point with independent-particle optics (10 atoms, 540 k-points, 270-point k-mesh for the optics, 124 bands, k·p interpolation between the k-points): 2.1 min on 4 vCPUs (Intel Xeon)."]}}